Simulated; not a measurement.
{"formula": "Ag2ZnGeS4", "space_group": "I-4", "property": "surface energy and band edges", "of": {"face": "(1 0 1)", "terminations": ["S, with Zn at 0.42 Å beneath it as cut", "Ag, with S at 0.69 Å beneath it as cut"]}, "method": {"name": "r²SCAN on a slab", "program": "dft"}, "notes": ["The cut breaks 8.8 Ag–S (2.54 to 2.57 Å) and 2.9 Zn–S (2.33 Å) bonds per nm², for the two new faces together.", "The slab's two sides differ, so its energy and stress are their means, and any pair of numbers is in the order of the terminations.", "The slab is bare and stoichiometric. A learned potential (PET-OMat) chose its cut.", "The remaining notes are on the crystal's structure and ground state.", "r²SCAN puts Cu's and Ag's filled d levels too high, so such a compound's gap is typically 0.6 to 1.1 eV too narrow, and can close."], "caution": "Some of these results are doubtful; see the notes after them.", "structure": {"cell": {"a": 5.743, "c": 10.414}, "sites": [["Ag", "2a", 0, 0, 0], ["Ag", "2c", 0, 0.5, 0.25], ["Zn", "2b", 0, 0, 0.5], ["Ge", "2d", 0, 0.5, 0.75], ["S", "8g", 0.2101, 0.2598, 0.6275]], "relaxed_in": "r²SCAN", "starting_structure": "a calculated one from the Materials Project", "slab": {"atoms": 32, "thickness_A": 20.1, "surface_cell": {"a": 5.74, "b": 6.6, "gamma": 115.8}}}, "values": {"mean_surface_energy_J_per_m2": null, "ionisation_energy_eV": null, "electron_affinity_eV": null}, "ground_state": {"method": "r²SCAN", "program": "dft", "energy_above_hull_meV_per_atom": 0, "magnetic_order": "none"}, "notes_on_the_results": {"notes": ["As cut, the slab has an electric field inside, from a polar cut or from charge that passes between its sides, and it wasn't relaxed. Another termination of this face needn't have one. Such a field tilts a slab's levels, and makes its energy depend on its thickness. So its figures are unreliable, and none is given as a value."], "on_the_method": {"known_error": "None applies, since it gives no value."}}, "run_times": {"this_property": ["The learned potential PET-OMat, first guess at the structure, which DFT may not use (8 atoms): 10 s on 4 vCPUs (AMD EPYC).", "The learned potential PET-OMat, screening and relaxations of candidate slabs, 5 runs (at most 128 atoms): from 43 s (1 face) to 7.5 min (14 faces) on 16 vCPUs, summing to 13 min.", "r²SCAN single point, 27 runs: from 16 s (48 atoms, 4 k-points, cell with vacuum) to 8.3 min (96 atoms, 35 k-points, cell with vacuum) on 16 vCPUs, summing to 42 min.", "r²SCAN single point, 10 runs: from 9 s (8 atoms, 96 k-points) to 28 s (32 atoms, 4 k-points, cell with vacuum) on 4 vCPUs (AMD EPYC), summing to 2.3 min.", "r²SCAN relaxation in a fixed cell, 4 runs (cell with vacuum): from 34 s (32 atoms, 6 k-points, 7 steps) to 92 s (80 atoms, 4 k-points, 7 steps) on 16 vCPUs (AMD EPYC), summing to 3.4 min.", "r²SCAN single point with band energies, 2 runs (cell with vacuum): 96 s (48 atoms, 12 k-points, bands at 20 k-points) and 1.9 min (80 atoms, 6 k-points, bands at 14 k-points) on 16 vCPUs (AMD EPYC).", "r²SCAN single point with band energies, 2 runs (8 atoms, bands at 1 k-point): 6 s (4×4×4 k-mesh) and 8 s (5×5×5 k-mesh) on 4 vCPUs (AMD EPYC).", "HSE06 single point with band energies (8 atoms, 5×5×5 k-mesh, bands at 2 k-points): 30 s on 16 vCPUs (AMD EPYC).", "HSE06 single point, 2 runs (4 k-points, cell with vacuum): 7.1 min (32 atoms) and 60 min (48 atoms) on 16 vCPUs.", "Together these used 35 vCPU-hours.", "These runs were for 9 cuts of its faces together."]}}